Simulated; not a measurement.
{"formula": "Ca2Rh2B", "space_group": "C2/c", "property": "relaxed structure and formation energy", "method": {"name": "r²SCAN", "program": "dft", "known_error": "On alloys and other crystals with few anions or none in our tests, it missed measured formation enthalpies by 0.05 eV per atom and volumes by 1.5% on average. Its competing phases and elements may have used any of our builds. Put on one zero, their energies agreed within 0.13 meV per atom in nine of ten, but about one magnetic run in fifty ended in another state."}, "notes": ["A learned potential took the relaxation's first steps, and DFT finished it. No distortion of lower symmetry was looked for, except any that an order of spins or orbitals brings, so the crystal may be unstable against one.", "The hull is built from a list of measured and predicted phases of these elements, in the same method. Most of those were relaxed by a learned potential and then loosely by DFT, which in a few left the potential's cell as it was.", "In our tests the cohesive energies of 22 transition metals missed by 0.4 eV per atom on average, and a compound carries its elements' errors in proportion.", "The states at the Fermi level are averaged over about 0.1 eV.", "The formation energy is relative to fcc Ca, fcc Rh and α-rhombohedral B.", "Our list of phases has no other structure of this formula, so none was compared."], "values": {"formation_energy_eV_per_atom": -0.489, "energy_above_hull_meV_per_atom": 54, "cohesive_energy_eV_per_atom": 4.74, "band_gap_eV": 0.0, "states_at_fermi_level_per_eV_per_atom": 0.3, "unenhanced_sommerfeld_coefficient_mJ_per_K2_per_mol_of_atoms": 0.7, "density_g_per_cm3": 5.41, "volume_Å3_per_atom": 18.23, "magnetic_order": "none", "dimensions_of_bonding": 3, "is_polar": false, "nearest_neighbours_Å": {"Rh–B": 2.1, "Ca–Rh": 2.83}, "neighbours": {"Ca": "6 Rh at 2.83 to 3.15 Å, 2 B at 2.96 and 3.10 Å and 5 Ca at 3.24 to 3.63 Å", "Rh": "2 B at 2.10 Å (97° apart), 1 Rh at 2.79 Å and 6 Ca at 2.83 to 3.15 Å", "B": "4 Rh at 2.10 Å and 4 Ca (2 at 2.96 and 2 at 3.10 Å)"}, "lowest_mixture_of_other_formulas": [{"formula": "Ca5Rh2", "space_group": "C2/c", "share_of_atoms": 0.42, "formation_energy_eV_per_atom": -0.333, "structure_is_from": "Alexandria"}, {"formula": "Ca7Rh20B14", "space_group": "Fmmm", "share_of_atoms": 0.41, "formation_energy_eV_per_atom": -0.693, "structure_is_from": "the Materials Project"}, {"formula": "Ca3Rh8B6", "space_group": "Fmmm", "share_of_atoms": 0.17, "formation_energy_eV_per_atom": -0.698, "structure_is_from": "the Materials Project"}], "energy_above_that_mixture_meV_per_atom": 54}, "structure": {"cell": {"a": 10.467, "b": 5.711, "c": 6.213, "beta": 100.98}, "sites": [["Ca", "8f", 0.1408, 0.1318, 0.1183], ["Rh", "8f", 0.1187, 0.3833, 0.5217], ["B", "4e", 0, 0.541, 0.25]], "relaxed_in": "r²SCAN", "before_relaxation": {"source": "a calculated one from the Alexandria database", "space_group": "C2/c", "cell": {"a": 10.518, "b": 5.788, "c": 6.229, "beta": 100.94}, "sites": [["Ca", "8f", 0.1407, 0.1314, 0.1176], ["Rh", "8f", 0.1192, 0.3831, 0.522], ["B", "4e", 0, 0.5395, 0.25]]}}, "notes_on_the_results": {"notes": ["No lower state came from starting with parallel spins.", "Its electrons could fill whole bands, but these overlap the next by at least 1.00 eV."]}, "run_times": {"relaxation_and_ground_state": ["The learned potential PET-MAD, first guess at the structure, which DFT may not use (10 atoms): 14 s on 4 vCPUs (AMD EPYC).", "r²SCAN single point, 2 runs (10 atoms): 9 s (180 k-points, light settings) and 15 s (48 k-points, spin-polarised) on 4 vCPUs.", "r²SCAN single point, 3 runs (10 atoms): from 7 s to 8 s (both of those: 180 k-points, spin-polarised, light settings) on 16 vCPUs (AMD EPYC), summing to 22 s.", "r²SCAN relaxation (10 atoms, 245 k-points, 7 steps): 9 s on 16 vCPUs (AMD EPYC).", "r²SCAN single point with band energies (10 atoms, 288 k-points, bands at 342 k-points): 12 s on 16 vCPUs (AMD EPYC).", "Together these used 14 vCPU-minutes."]}}